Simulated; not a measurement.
{"formula": "RbZn2(HPO4)(PO4)", "space_group": "P-1", "property": "point defect", "of": {"defect": "O vacancy", "site": ["O", "2i", 0.1475, 0.6116, 0.8823]}, "method": {"name": "DD-RSH-CAM supercell at one k-point, with the atoms held where r²SCAN left them after a search in PBEsol, and corrected for its size", "program": "VASP 6.6.1, with our DFT code for the band gap and the permittivities, and pydefect 0.10.1 for the correction", "known_error": "Seven anion vacancies' levels were 0.2 eV from measured ones on average."}, "notes": ["Only the nearest neighbours are listed, so longer bonds may be left out.", "In our tests on nine oxides of Zn, Cd or main-group metals, DD-RSH-CAM's gap was always wider than the measured one, by 0.7 eV on average. So this gap may be too wide, and levels may lie nearer one edge or both than is given.", "The remaining notes are on the crystal's structure and ground state.", "The gap in r²SCAN is typically 20 to 30% too narrow, by our tests."], "caution": "Some of these results are doubtful; see the notes after them.", "structure": {"cell": {"a": 5.237, "b": 8.87, "c": 9.76, "alpha": 75.36, "beta": 77.3, "gamma": 73.74}, "sites": [["Rb", "2i", 0.2079, 0.2064, 0.3213], ["Zn", "2i", 0.1144, 0.1166, 0.7734], ["Zn", "2i", 0.3094, 0.3887, 0.8883], ["H", "2i", 0.44, 0.5797, 0.5963], ["P", "2i", 0.17, 0.7443, 0.9506], ["P", "2i", 0.3876, 0.7471, 0.3862], ["O", "2i", 0.0282, 0.2686, 0.9021], ["O", "2i", 0.0706, 0.9046, 0.8528], ["O", "2i", 0.0849, 0.7971, 0.3863], ["O", "2i", 0.1475, 0.6116, 0.8823], ["O", "2i", 0.4285, 0.6951, 0.5493], ["O", "2i", 0.4557, 0.7265, 0.9757], ["O", "2i", 0.4732, 0.3983, 0.6844], ["O", "2i", 0.4834, 0.1119, 0.6801]], "relaxed_in": "r²SCAN", "starting_structure": "a measured one from the Crystallography Open Database"}, "values": {"host_band_gap_eV": 9.15, "stable_charges": [2, 0], "further_charges_may_be_stable": true, "transition_levels": [{"charges": "+2/0", "above_valence_band_eV": 4.74, "below_conduction_band_eV": 4.41}]}, "ground_state": {"method": "r²SCAN", "program": "our DFT code", "energy_above_hull_meV_per_atom": 0, "magnetic_order": "none"}, "notes_on_the_results": {"notes": ["From another starting structure this defect rearranged the whole cell, so a lower form exists, its energies are upper limits, and its levels may be wrong.", "Charges from +2 to 0 were calculated, in a supercell of 84 atoms whose images lie 11.4 Å apart. There, at one mean-value k-point, away from Γ, VASP relaxed eight defect structures with PBEsol, and then, with r²SCAN, the best at each charge that the defect held. A relaxation stops, often at its first step in the second functional, once it is predicted to gain under 4 meV more in the first or 8 meV in the second, and that gain is counted. One that runs out of steps may have up to 50 meV left. The size correction (after Kumagai and Oba) uses a static permittivity of 5.0 to 5.9 by axis. Of two sites it is on the one that is lowest at a charge of +2, by 1.56 eV in PBEsol. Its other charges were started only there, and on another site its levels may differ. Of the eight sites that O has, only three were calculated.", "VASP then ran DD-RSH-CAM on three of the defect's structures and on the perfect cell, with the atoms held. Those are the states that were stable in r²SCAN or might become so, and the hybrid hasn't tested any other charge. The valence-band top is the perfect cell's highest level, moved by r²SCAN's step from its k-point to the true top, and the gap of 9.1 eV is DD-RSH-CAM's by our DFT code. DD-RSH-CAM's share of exact exchange falls from 100% at short range to 42% at long range, which is the inverse of the crystal's electronic permittivity, and is half way between at 0.4 Å.", "As the Fermi level rises through the gap, the defect's charge goes from +2 to 0. (+2/0) lies 4.74 eV above the valence-band top and 4.41 eV below the conduction-band bottom. It takes more than one electron at once (negative U), and there the charge +1 lies 0.60 eV higher. No negative state was found to be stable in the gap.", "Counting from the valence-band top, the study from r²SCAN's energies, in HSE06's gap of 6.0 eV, has (+2/0) at 2.34 eV. That puts (+2/0) 3.62 eV below HSE06's conduction-band bottom.", "At a charge of +2, one P atom nearby moves 1.4 Å away from the site, and then has 4 O at 1.50 to 1.69 Å. At a charge of 0, its nearest P (at first 1.53 Å away) moves about 0.25 Å inwards.", "At a charge of 0, DD-RSH-CAM leaves a force of 1.7 eV/Å, net of any in the perfect cell, on an atom, so that state might gain up to some tenths of an eV by relaxing.", "At a charge of 0 at least one starting structure didn't settle, or rearranged the whole cell, and is left out. It didn't settle on every site, so a lower one may have been missed. No run was made at a negative charge, since the search stops where PBEsol shows no level of the defect's own for more electrons, so such a state isn't ruled out."]}, "run_times": {"this_property": ["Our DFT code, r²SCAN DFPT permittivity and Born charges with their ground state (28 atoms, 24 k-points, further k-points of its own for the field's response): 36 s on 16 vCPUs (Intel Xeon).", "Our DFT code, RPA@r²SCAN dielectric matrix at one q-point with its ground state (28 atoms, 2 k-points, 1,734 empty bands, 150 eV screening cutoff): 86 s on 16 vCPUs (Intel Xeon).", "Our DFT code, DD-RSH-CAM single point (28 atoms, 18 k-points): 2.4 min on 16 vCPUs (AMD EPYC).", "Our DFT code, DD-RSH-CAM's screened stand-in single point with band energies (28 atoms, 18 k-points, bands at 1 k-point): 2.8 min on 16 vCPUs (AMD EPYC).", "Our DFT code, r²SCAN single point (28 atoms, 24 k-points): 17 s on 4 vCPUs (AMD EPYC).", "Our DFT code, HSE06 single point with band energies (28 atoms, 18 k-points, bands at 1 k-point): 3.2 min on 16 vCPUs (AMD EPYC).", "Our DFT code, r²SCAN single point with band energies (28 atoms, 56 k-points, bands at 4 k-points): 9 s on 16 vCPUs (AMD EPYC).", "Our DFT code, r²SCAN DFPT Γ-point phonons, permittivity and Born charges with their ground state (28 atoms, 24 k-points, further k-points of its own for the field's response): 86 s on 16 vCPUs (AMD EPYC).", "pydefect, finite-size charge corrections, 10 runs: 2 to 3 s each on 4 vCPUs (AMD EPYC), summing to 23 s.", "Its runs, timed or not, include those on the perfect crystal, and the semilocal search for the defect's structures."]}}